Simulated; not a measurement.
{"formula": "MgIr5Al4", "space_group": "P4/mmm", "property": "optical response and colour of a metal", "method": {"name": "r²SCAN", "program": "dft", "known_error": "In our tests on 21 metals, its reflectance near 633 nm missed the measured one by 4 percentage points in the median, but by 19 to 28 in copper, TiN and AuAl₂, and in an earlier test by 38 in VN."}, "notes": ["The spectrum is that of independent particles, without local fields or spin–orbit coupling. The free electrons' damping isn't calculated, but taken as 0.1 eV. The transitions between bands are smeared by 0.1 eV, and their lifetimes, which would smooth peaks and dips, are left out.", "A reflectance is a flat surface's at normal incidence, and the colour is that of its mirror reflection in daylight. They and ε are means over polarisations. The film is free-standing and has that mean ε, and the sunlight is AM1.5G. The sphere is far smaller than the wavelength, and a value for a range is a mean over photon energy.", "The lowest plasmon is taken as the first energy at which ε₁ rises through zero with an ε₂ under 2, or under 5 if that zero is sharp. The strongest peak of energy loss can lie far higher. Over 8 eV ε₁ often grazes zero, so the plasmon can be many eV wide, and another zero could have counted. Its energy hasn't been tested against measurement."], "values": {"unscreened_plasma_energy_of_free_electrons_eV": 5.19, "least_unscreened_plasma_energy_over_polarisations_eV": 4.84, "polarisation_of_plasmon_and_onset": "none, as they are those of the mean ε", "lowest_plasmon_eV": 23.92, "interband_onset_eV": null, "reflectance_percent": {"450 nm": 43, "550 nm": 46, "633 nm": 48, "650 nm": 48}, "permittivity_at_633_nm": {"ε1": 1.3, "ε2": 15}, "interband_ε2": {"0.5 eV": 32, "0.75 eV": 19, "1 eV": 16, "1.25 eV": 17, "1.5 eV": 17, "2 eV": 15, "3 eV": 12, "5 eV": 7.6}, "colour_CIELAB": {"L*": 73, "a*": 1, "b*": 3, "C*": 3}, "sunlight_absorbed_by_an_opaque_piece_percent": 46, "daylight_through_a_10_nm_film_percent": 31, "width_of_hyperbolic_range_eV": 0.0, "absorption_of_a_small_sphere_in_water_um2_per_um3": {"400 to 700 nm": 17, "700 to 1350 nm": 7.6}, "mean_interband_ε2_from_800_to_2500_nm": 19}, "structure": {"cell": {"a": 3.003, "c": 15.118}, "sites": [["Mg", "1a", 0, 0, 0], ["Ir", "1d", 0.5, 0.5, 0.5], ["Ir", "2h", 0.5, 0.5, 0.1086], ["Ir", "2h", 0.5, 0.5, 0.3035], ["Al", "2g", 0, 0, 0.1994], ["Al", "2g", 0, 0, 0.4]], "relaxed_in": "r²SCAN", "starting_structure": "a calculated one from the Alexandria database"}, "ground_state": {"method": "r²SCAN", "program": "dft", "energy_above_hull_meV_per_atom": 16, "magnetic_order": "none"}, "notes_on_the_results": {"notes": ["The free electrons' plasma energy is 5.19 eV (5.4 across c and 4.8 along c). The mean ε₁ first rises through zero at 1.56 eV, but with an ε₂ of 18 that is too damped to count as a plasmon. The lowest zero that is sharp, or has little loss, is the plasmon at 23.92 eV.", "Up to 8 eV, the mean ε₂ of the transitions between bands has a local peak of 8.8 at 7.3 eV. It is already over 1 at 0.3 eV, the lowest energy that is looked at, so no onset is given. A clear window, in which it stays under 1 just above the plasmon, is looked for only where the plasmon lies under 5 eV.", "At 633 nm, depending on the polarisation, it reflects 47% across c and 50% along c, a contrast of 3 points.", "The absorption of a small sphere of it in water has no strong, clear peak between 0.5 and 5 eV, but rises to 55 μm² per μm³ by 5 eV. The sphere's plasmon needs ε₁ near −3.5 and a small ε₂.", "From 1.48 eV to 1.80 eV, ε₁ is negative for one polarisation and positive for another, and that is the widest of several such stretches. But to count as hyperbolic it has to be larger in size than ε₂ in both, and no such range is 0.05 eV wide. Within that stretch it comes nearest at 1.62 eV, where ε is 0.61 + 17i across c and −0.69 + 19i along c."]}, "run_times": {"this_property": ["r²SCAN single point with independent-particle optics (10 atoms, 392 k-points, 122 bands, k·p interpolation between the k-points): 1.9 min on 4 vCPUs (AMD EPYC)."]}}